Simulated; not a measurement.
{"formula": "MgMn2O4", "space_group": "Cc", "property": "refractive index and optical absorption", "method": {"name": "r²SCAN+U by independent particles, moved to HSE06's gap, without excitons, local fields, phonons or spin–orbit coupling", "program": "dft", "known_error": "We have no test on magnets, and in our tests on 54 other crystals with direct gaps over 1.2 eV, it missed the refractive index measured below the gap by 3% on average."}, "notes": ["The onsets share the error of HSE06's gap. In our tests on 44 magnetic insulators of 3d metals, HSE06 missed the measured gap, mostly an edge of absorption, by 0.7 eV on average, and was usually too wide.", "The remaining notes are on the crystal's structure and ground state.", "In our tests on oxides, the gap in r²SCAN with a U missed measured ones by 0.5 eV on average, and was about as often too wide as too narrow.", "r²SCAN+U can choose the wrong magnetic order, or give one to a crystal that really has none."], "caution": "Some of these results are doubtful; see the notes after them.", "structure": {"cell": {"a": 10.319, "b": 5.973, "c": 10.408, "beta": 110.48}, "sites": [["Mg", "4a", 0, 0.2437, 0], ["Mg", "4a", 0.0737, 0.2493, 0.6878], ["Mn", "4a", 0.1493, 0.2563, 0.3767], ["Mn", "4a", 0.3249, 0.0013, 0.1879], ["Mn", "4a", 0.3253, 0.2427, 0.9384], ["Mn", "4a", 0.3253, 0.4995, 0.6881], ["O", "4a", 0.2027, 0.2169, 0.0731], ["O", "4a", 0.2153, 0.2472, 0.5858], ["O", "4a", 0.2167, 0.0208, 0.8057], ["O", "4a", 0.2195, 0.4669, 0.8098], ["O", "4a", 0.4306, 0.472, 0.0651], ["O", "4a", 0.4335, 0.018, 0.0691], ["O", "4a", 0.4348, 0.2488, 0.2933], ["O", "4a", 0.4442, 0.2153, 0.8022]], "relaxed_in": "r²SCAN+U (U = 1.7 eV on Mn)", "starting_structure": "a calculated one from the Alexandria database"}, "values": {"refractive_index_at_long_wavelengths": 2.18, "electronic_permittivity": 4.74, "refractive_index_at_589_nm": 2.34, "refractive_index_at_589_nm_by_polarisation": {"nearly perpendicular to the bc plane": 2.2, "along b": 2.39, "at 6° from c": 2.42}, "birefringence_at_long_wavelengths": 0.129, "birefringence_at_589_nm": 0.217, "abbe_number": null, "onset_of_direct_absorption_at_1_per_μm_eV": 2.45, "onset_above_band_gap_eV": 0.23, "onset_of_direct_absorption_at_10_per_μm_eV": 3.12, "direct_absorption_at_589_nm_per_μm": 0, "efficiency_of_an_ideal_solar_cell_0.5_μm_thick_by_direct_absorption_percent": 12.2}, "ground_state": {"method": "r²SCAN+U", "program": "dft", "energy_above_hull_meV_per_atom": 18, "magnetic_order": "antiferromagnetic"}, "notes_on_the_results": {"notes": ["Every transition is moved up by 1.28 eV, which makes the least direct gap 2.22 eV, as in HSE06. That is also its band gap.", "The transition across r²SCAN+U's least direct gap is forbidden or nearly so: its Kane energy 2|p|²/m is under 0.01 eV. The first transition at that point whose mean Kane energy is 1 eV or more lies 2.70 eV higher.", "Some polarisation reaches 1 per μm at 2.42 eV, and at 2.75 eV all of them do, a spread of 0.32 eV. The first polarisation lies at 7° from c and the last at 5° from a, 68° apart.", "Up to 9 eV, the mean ε₂, smoothed by 0.1 eV, has peaks of 3.5 at 3.6 eV and 4.4 at 5.8 eV.", "The mean index rises by 0.2336 from 656 to 486 nm, for an Abbe number of 5.7, which doesn't count, since the crystal absorbs at or near those wavelengths.", "Sunlight (AM1.5G) offers 10.3 mA/cm² above the band gap of 2.22 eV, of which a film 500 nm thick on a mirror, with no reflection at its front, absorbs 6.9. With only the radiative loss of a perfect absorber with that gap, a film's efficiency would be 12.2%. That is as uncertain as the absorption near the edge.", "The shift exceeds the gap that it corrects, so the strength of the absorption near the edge is uncertain. Where that absorption is strong, the index is uncertain too, even at long wavelengths. In a magnet one shift for all transitions is crude, and those within an ion's own shell, which colour many such crystals, are missing.", "The remaining notes are on the crystal's structure and ground state.", "The crystal lies 18 meV per atom above another structure of this formula, a measured one (COD 1528844) in space group I4_1/amd."]}, "run_times": {"this_property": ["HSE06 single point with band energies (56 atoms, 12 k-points, bands at 5 k-points, spin-polarised): 3.8 min on 32 vCPUs (Intel Xeon).", "r²SCAN+U single point with independent-particle optics (56 atoms, 80 k-points, 477 bands, k·p interpolation between the k-points, spin-polarised): 11 min on 16 vCPUs (Intel Xeon).", "r²SCAN+U single point with independent-particle optics (56 atoms, 80 k-points, 1 k-point for the optics, 148 empty bands, spin-polarised): 14 min on 16 vCPUs (Intel Xeon).", "Together these used 8.7 vCPU-hours."]}}